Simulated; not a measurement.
{"series": "Loss of X from ZrClX3 as a radical, in the gas", "what_changes": "the ligand X", "about": "These values are gathered from the members' own records, and the series may have further members that aren't given here. A pair of members is compared in the methods that have both. The methods disagree on it if two put it in opposite orders, each by more than any stated margin, and it's otherwise too close to tell if one is within that margin. Signs are counted likewise. A percentage is null where the mean size is within the margin. Agreement between methods doesn't show that they're right.", "quantities": [{"quantity": "the reaction's enthalpy at 298 K, in kJ/mol", "methods_and_checks": ["Single points, in Gaussian bases, on PBE0-D3(BJ) structures, with shared vibrational and spin–orbit terms. CCSD(T) is in a triple-zeta basis, with MP2's correction to quadruple zeta. A member may never have been made. The check that follows covers only the members that are marked as within it. On 30 measured transition metals' bond enthalpies (nearly all to F, Cl or methyl, and none of them to Zr or Hf), ωB97M-V is off by a mean of 18 kJ/mol (4.8%), and passes the marks that were set beforehand."], "members": [{"member": "ZrF3Cl (X = F)", "ωB97M-V": 643.6, "PBE0-D3(BJ)": 631.2, "r²SCAN-D4": 645.0, "ωB97M(2)": 641.2, "CCSD(T)": 641.9}, {"member": "ZrCl(NH2)3 (X = NH2, amido)", "ωB97M-V": 418.0, "PBE0-D3(BJ)": 404.8, "r²SCAN-D4": 398.4, "ωB97M(2)": 418.2, "CCSD(T)": 414.6}, {"member": "ZrCl(NMe2)3 (X = NMe2, dimethylamido)", "ωB97M-V": 376.1, "PBE0-D3(BJ)": 361.1, "r²SCAN-D4": 352.9, "ωB97M(2)": 382.1, "CCSD(T)": 382.1}, {"member": "ZrCl(OH)3 (X = OH, hydroxo)", "ωB97M-V": 521.6, "PBE0-D3(BJ)": 508.2, "r²SCAN-D4": 511.0, "ωB97M(2)": 521.4, "CCSD(T)": 520.5}, {"member": "ZrCl(OMe)3 (X = OMe, methoxo)", "ωB97M-V": 469.6, "PBE0-D3(BJ)": 454.1, "r²SCAN-D4": 451.1, "ωB97M(2)": 474.5, "CCSD(T)": 478.8}, {"member": "ZrCl(OiPr)3 (X = OiPr, isopropoxo)", "ωB97M-V": 484.0, "PBE0-D3(BJ)": 468.9, "r²SCAN-D4": 463.4, "ωB97M(2)": 488.1, "CCSD(T)": 493.4}], "agreement": {"margin": 4.0, "all methods": {"on_each_member's_sign": {"agree": 6, "disagree": 0}, "on_each_pair's_order": {"agree": 15, "disagree": 0}}, "PBE0-D3(BJ) against ωB97M-V": {"on_each_member's_sign": {"agree": 6, "disagree": 0}, "on_each_pair's_order": {"agree": 15, "disagree": 0}, "mean_difference": -14.1, "mean_absolute_difference_as_percent_of_the_mean_size": 2.9, "mean_absolute_difference_in_changes_between_members_as_percent_of_their_mean_size": 1.4}, "r²SCAN-D4 against ωB97M-V": {"on_each_member's_sign": {"agree": 6, "disagree": 0}, "on_each_pair's_order": {"agree": 15, "disagree": 0}, "mean_difference": -15.2, "mean_absolute_difference_as_percent_of_the_mean_size": 3.2, "mean_absolute_difference_in_changes_between_members_as_percent_of_their_mean_size": 9.3}, "ωB97M(2) against ωB97M-V": {"on_each_member's_sign": {"agree": 6, "disagree": 0}, "on_each_pair's_order": {"agree": 15, "disagree": 0}, "mean_difference": 2.1, "mean_absolute_difference_as_percent_of_the_mean_size": 0.6, "mean_absolute_difference_in_changes_between_members_as_percent_of_their_mean_size": 3.7}, "CCSD(T) against ωB97M-V": {"on_each_member's_sign": {"agree": 6, "disagree": 0}, "on_each_pair's_order": {"agree": 15, "disagree": 0}, "mean_difference": 3.07, "mean_absolute_difference_as_percent_of_the_mean_size": 1.1, "mean_absolute_difference_in_changes_between_members_as_percent_of_their_mean_size": 6.2}}}, {"quantity": "the length of the bond that breaks, in Å", "methods_and_checks": ["Relaxed in PBE0-D3(BJ), in the DFT code. On 33 measured gas-phase bond lengths, PBE0-D3(BJ) is off by a mean of 0.009 Å (0.5%), and passes the marks that were set beforehand."], "members": [{"member": "ZrF3Cl (X = F)", "PBE0-D3(BJ)": 1.884}, {"member": "ZrCl(NH2)3 (X = NH2, amido)", "PBE0-D3(BJ)": 2.025}, {"member": "ZrCl(NMe2)3 (X = NMe2, dimethylamido)", "PBE0-D3(BJ)": 2.021}, {"member": "ZrCl(OH)3 (X = OH, hydroxo)", "PBE0-D3(BJ)": 1.913}, {"member": "ZrCl(OMe)3 (X = OMe, methoxo)", "PBE0-D3(BJ)": 1.906}, {"member": "ZrCl(OiPr)3 (X = OiPr, isopropoxo)", "PBE0-D3(BJ)": 1.907}]}]}